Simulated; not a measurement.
{"formula": "MoMn4SiC", "space_group": "Cmc2_1", "property": "magnetic ground state among collinear orders", "method": {"name": "r²SCAN", "program": "dft", "known_error": "On metals of V to Ni other than oxides and halides in our tests, it told rightly whether a magnet has a net moment or is an antiferromagnet in 82 of 96, made strong magnets' net moments 14% too large on average, and gave moments to 13 of 22 that have no magnetic order. Its competing phases and elements may have used any of our builds. Put on one zero, their energies agreed within 0.13 meV per atom in nine of ten, but about one magnetic run in fifty ended in another state."}, "notes": ["The moments are spins alone, and a site's is that within a sphere whose radius is about 0.4 of its atom's shortest bond.", "A label such as Mn1 counts that element's sites, in the structure's order.", "The polarisation is averaged over about 0.1 eV.", "Moments that are too large can reverse the polarisation's sign, as they do in iron.", "In our tests r²SCAN made most magnetic metals' net moments too large, a few by over half. A weak moment can be several times too large, and even a large one may not be real.", "r²SCAN's large moments on Mn made several metals' volumes over 5% too large in our tests."], "caution": "Some of these results are doubtful; see the notes after them.", "structure": {"cell": {"a": 10.36, "b": 8.178, "c": 7.674}, "sites": [["Mo", "8b", 0.1502, 0.1627, 0], ["Mn", "4a", 0, 0.045, 0.3137], ["Mn", "4a", 0, 0.3718, 0.8098], ["Mn", "8b", 0.1225, 0.322, 0.3109], ["Mn", "8b", 0.1229, 0.4976, 0.5598], ["Mn", "8b", 0.1506, 0.1657, 0.6189], ["Si", "8b", 0.2495, 0.0803, 0.3092], ["C", "4a", 0, 0.3115, 0.5162], ["C", "4a", 0, 0.3166, 0.1027]], "relaxed_in": "r²SCAN", "starting_structure": "a calculated one from the Materials Project"}, "values": {"magnetic_order": "ferrimagnetic", "kind_of_order_is_decided_in_this_method": true, "net_moment_μB_per_formula_unit": 2.02, "magnetisation_T": 0.29, "site_moments_μB": {"Mo": -0.42, "Mn1": 3.47, "Mn2": 3.06, "Mn3": -1.88, "Mn4": -1.56, "Mn5": 2.98, "C2": 0.08}, "spin_polarisation_at_fermi_level_percent": 69, "list_of_orders": [{"order": "the ground state's order (spins opposed in none of the Mn3–Mn4 pairs at 2.39 Å, all of the Mn2–Mn4 pairs at 2.52 Å, all of the Mn1–Mn3 pairs at 2.60 Å and all of the Mn3–Mn5 pairs at 2.70 Å)", "energy_meV_per_magnetic_atom": -144}, {"order": "spins opposed in none of the Mn3–Mn4 pairs at 2.39 Å, all of the Mn2–Mn4 pairs at 2.52 Å, all of the Mn1–Mn3 pairs at 2.60 Å and none of the Mn3–Mn5 pairs at 2.70 Å", "energy_meV_per_magnetic_atom": -88}, {"order": "spins opposed in none of the Mn3–Mn4 pairs at 2.39 Å, all of the Mn2–Mn4 pairs at 2.52 Å, none of the Mn1–Mn3 pairs at 2.60 Å and all of the Mn3–Mn5 pairs at 2.70 Å", "energy_meV_per_magnetic_atom": -57}, {"order": "spins opposed in all of the Mn3–Mn4 pairs at 2.39 Å, all of the Mn2–Mn4 pairs at 2.52 Å, all of the Mn1–Mn3 pairs at 2.60 Å and all of the Mn3–Mn5 pairs at 2.70 Å", "energy_meV_per_magnetic_atom": -48}, {"order": "parallel spins", "energy_meV_per_magnetic_atom": 0}]}, "ground_state": {"method": "r²SCAN", "program": "dft", "energy_above_hull_meV_per_atom": 11}, "notes_on_the_results": {"notes": ["By their coarse meshes of k-points, the list's energies can be several meV off.", "Spins are parallel out to 2.43 Å, and opposed in all of the Mn2–Mn4 pairs at 2.52 Å and in all at 2.54 Å.", "This is the lowest state found from 92 collinear starts. The list's distances and energies, per Mn, are from rougher runs with fewer k-points, on one structure close to the final one. With the two compared states relaxed and with the full k-points, this state lies 111 meV per Mn below parallel spins. The list leaves out further states, from −55 up."]}}